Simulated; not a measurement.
{"formula": "La2AgZn6", "space_group": "Fm-3m", "property": "orbital make-up of the electronic states", "method": {"name": "r²SCAN, with Löwdin's projections of the states", "program": "our DFT code", "known_error": "In our tests on 61 crystals, our DFT code and VASP agreed within 0.05 eV on a centre and 1 point on a share nine times in ten, but another choice of orbitals often changes a share by 10 to 60% of itself, and typically moves a centre by 0.1 eV, or by 0.3 for an early metal's d and 0.7 for a metal's p."}, "notes": ["Our DFT code projects the states on free atoms' orbitals, made orthogonal by Löwdin's method, and our own script averages over energy, so counts and shares are approximate.", "A shell's centre is the mean energy of the middle 80% of its filled states, over all its element's atoms, and its marks are the means around their 10% and 90% points. Its count includes its share of the bonds, so a formally empty shell has one too.", "In our tests against measurement (in arXiv:1505.05245 and arXiv:2007.11150), r²SCAN put the d states of Zn and Cd 1.6 to 3.2 eV too high.", "Energies are from the Fermi level, and states are counted down to −12 eV, or −17 for La 5d and Zn 3d. A shell may have gaps between its marks, so its centre is a mean and needn't be a level. Weight in a distant band can pull a mark far out, and the centre too.", "Densities of states are of both spins, and are converged to about 5%, except beside narrow peaks and in dips. Those at the Fermi level are averaged over about 0.1 eV, so beside a steep edge they take in its tail.", "The d shell of La is wide enough to take in part of the neighbours' states, so its weight in the filled states and at the Fermi level can be too high.", "The f shell of La is empty in the free atom, so its count is mixed in from other states, and its weight in the filled states and at the Fermi level depends much on the projection."], "caution": "Some of these results are doubtful; see the notes after them.", "values": {"filled_shells": {"La 5d": {"electrons_per_atom": 3.1, "centre_eV": -1.57, "lower_mark_eV": -5.5, "upper_mark_eV": -0.1}, "La 4f": {"electrons_per_atom": 0.1, "centre_eV": -1.36, "lower_mark_eV": -5.8, "upper_mark_eV": -0.1}, "Ag 4d": {"electrons_per_atom": 9.8, "centre_eV": -5.0, "lower_mark_eV": -5.9, "upper_mark_eV": -4.4}, "Zn 3d": {"electrons_per_atom": 10.0, "centre_eV": -7.26, "lower_mark_eV": -7.7, "upper_mark_eV": -6.9}}, "states_at_the_fermi_level_per_eV_per_atom": 0.82, "mean_states_per_eV_per_atom_in_ranges_from_the_fermi_level": {"−1.5 to 0 eV": 0.54, "−0.3 to 0 eV": 1.06, "0 to 0.3 eV": 0.64, "0 to 1.5 eV": 0.43}, "shares_at_the_fermi_level_percent": {"La 5d": 55, "La 4f": 4, "Zn 3d": 1, "Ag 4d": 1, "the rest": 40}, "states_at_the_fermi_level_per_eV_per_atom_of_its_element": {"La 5d": 2.02, "La 4f": 0.13, "Ag 4d": 0.058, "Zn 3d": 0.014}}, "structure": {"cell": {"a": 9.037}, "sites": [["La", "8c", 0.25, 0.25, 0.25], ["Ag", "4a", 0, 0, 0], ["Zn", "24e", 0.2907, 0, 0]], "relaxed_in": "r²SCAN", "starting_structure": "a calculated one from the Alexandria database"}, "ground_state": {"method": "r²SCAN", "program": "our DFT code", "energy_above_hull_meV_per_atom": 94, "magnetic_order": "none"}, "notes_on_the_results": {"notes": ["Within 1.5 eV of the Fermi level the density of states, per eV and atom and averaged over about 0.1 eV, is highest (1.11) at −0.20 eV. It stays above half of that from −0.38 to +0.23 eV. Within 1.5 eV of the Fermi level it is lowest (0.30) at +0.90 eV.", "The rest of the states lies in shells that aren't named, such as most elements' outer s, or in no orbital, as between the atoms. At the Fermi level it is so large that the named shells are a poor description. Most metals' empty p shells aren't projected on, so their neighbours' counts and shares take in part of that weight."]}, "run_times": {"this_property": ["Our DFT code, r²SCAN single point with density of states (9 atoms, 7×7×7 k-mesh, 13×13×13 k-mesh for the density of states): 42 s on 4 vCPUs (Intel Xeon)."]}}